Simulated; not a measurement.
{"formula": "CsGaSe3", "space_group": "P2_1/c", "property": "spin–orbit splittings at the band edges", "method": {"name": "r²SCAN with spin–orbit coupling", "program": "dft", "known_error": "In our tests on 11 semiconductors with no atom heavier than tellurium, r²SCAN's split-off energies were typically 5% under the measured ones (in Carrier and Wei, arXiv:cond-mat/0403409), while its gaps are usually too narrow, and its spin splittings have had only one test against measurement (Sakano et al., arXiv:1205.3005)."}, "notes": ["The bands, and so the gap, were made self-consistent with spin–orbit coupling, with no atom moved.", "The crystal has an inversion, which with time reversal keeps every level twofold, so no band's spins are split.", "Coordinates of k are in the reciprocal axes of the conventional cell.", "The remaining notes are on the crystal's structure and ground state.", "The gap in r²SCAN+rVV10 is typically 20 to 30% too narrow, by our tests."], "values": {"r²SCAN_gap_without_the_coupling_eV": 2.09, "r²SCAN_gap_with_the_coupling_eV": 2.08, "valence_top_at": "Γ", "conduction_bottom_at": "near k = (0.12, 0, 0.23)", "valence_spin_splitting_meV": 0, "valence_spin_splitting_coefficient_α_eV_Å": 0, "conduction_spin_splitting_meV": 0, "conduction_spin_splitting_coefficient_α_eV_Å": 0}, "measured": ["Measured: band gap 2.17 eV (monoclinic, one-dimensional chains with diselenide units, powder, UV/vis diffuse reflectance).", "Measured: optical gap 2.17 eV (at an unstated temperature, by diffuse reflectance, on a powder)."], "structure": {"cell": {"a": 7.633, "b": 12.934, "c": 6.677, "beta": 105.87}, "sites": [["Cs", "4e", 0.2432, 0.0803, 0.2081], ["Ga", "4e", 0.321, 0.7268, 0.3588], ["Se", "4e", 0.0508, 0.6757, 0.8632], ["Se", "4e", 0.2112, 0.5747, 0.153], ["Se", "4e", 0.5025, 0.6702, 0.6908]], "relaxed_in": "r²SCAN+rVV10", "starting_structure": "a measured one from the Crystallography Open Database"}, "ground_state": {"method": "r²SCAN+rVV10", "program": "dft", "energy_above_hull_meV_per_atom": 5, "magnetic_order": "none"}, "notes_on_the_results": {"notes": ["Without the coupling, neither edge is a threefold level that lies clear of the other bands, so no split-off energy is given."]}, "run_times": {"this_property": ["r²SCAN single point (20 atoms, 20 k-points): 20 s on 4 vCPUs (AMD EPYC).", "r²SCAN single point (20 atoms, 60 k-points): 9 s on 16 vCPUs (AMD EPYC).", "r²SCAN single point with band energies, 3 runs (20 atoms, 20 k-points): from 15 s (bands at 27 k-points) to 22 s (bands at 69 k-points) on 16 vCPUs (AMD EPYC), summing to 54 s.", "r²SCAN+SOC single point with band energies (20 atoms, 20 k-points, with a search for the band edges over many further k-points): 29 s on 16 vCPUs (AMD EPYC).", "Together these used 26 vCPU-minutes."]}}